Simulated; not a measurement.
{"formula": "YSc5Sb6", "space_group": "C2/m", "property": "orbital make-up of the electronic states", "method": {"name": "r²SCAN+rVV10, with Löwdin's projections of the states", "program": "our DFT code", "known_error": "In our tests on 61 crystals, our DFT code and VASP agreed within 0.05 eV on a centre and 1 point on a share nine times in ten, but another choice of orbitals often changes a share by 10 to 60% of itself, and typically moves a centre by 0.1 eV, or by 0.3 for an early metal's d and 0.7 for a metal's p."}, "notes": ["Our DFT code projects the states on free atoms' orbitals, made orthogonal by Löwdin's method, and our own script averages over energy, so counts and shares are approximate.", "A shell's centre is the mean energy of the middle 80% of its filled states, over all its element's atoms, and its marks are the means around their 10% and 90% points. Its count includes its share of the bonds, so a formally empty shell has one too.", "Energies are from the Fermi level, and states are counted down to −17 eV. A shell may have gaps between its marks, so its centre is a mean and needn't be a level. Weight in a distant band can pull a mark far out, and the centre too.", "Densities of states are of both spins, and are converged to about 5%, except beside narrow peaks and in dips. Those at the Fermi level are averaged over about 0.1 eV, so beside a steep edge they take in its tail.", "The rest of the states lies in shells that aren't named, such as most elements' outer s, or in no orbital, as between the atoms. Most metals' empty p shells aren't projected on, so their neighbours' counts and shares take in part of that weight.", "The d shells of Y and Sc are wide enough to take in part of the neighbours' states, so their weight in the filled states and at the Fermi level can be too high.", "These states are calculated without spin–orbit coupling, which would split Sb 5p."], "structure": {"cell": {"a": 7.246, "b": 12.545, "c": 7.251, "beta": 109.49}, "sites": [["Y", "2a", 0, 0, 0], ["Sc", "2d", 0, 0.5, 0.5], ["Sc", "4g", 0, 0.3323, 0], ["Sc", "4h", 0, 0.1629, 0.5], ["Sb", "4i", 0.2582, 0, 0.747], ["Sb", "8j", 0.2433, 0.3289, 0.7437]], "relaxed_in": "r²SCAN+rVV10", "starting_structure": "a calculated one from the Alexandria database"}, "values": {"filled_shells": {"Y 4d": {"electrons_per_atom": 2.1, "centre_eV": null, "lower_mark_eV": null, "upper_mark_eV": -1.1}, "Sc 3d": {"electrons_per_atom": 1.8, "centre_eV": -2.16, "lower_mark_eV": null, "upper_mark_eV": -1.0}, "Sb 5s": {"electrons_per_atom": 1.6, "centre_eV": -9.31, "lower_mark_eV": -10.1, "upper_mark_eV": -8.1}, "Sb 5p": {"electrons_per_atom": 4.0, "centre_eV": -2.47, "lower_mark_eV": -4.0, "upper_mark_eV": -1.2}}, "states_at_the_fermi_level_per_eV_per_atom": 0.14, "mean_states_per_eV_per_atom_in_ranges_from_the_fermi_level": {"−1.5 to 0 eV": 0.38, "−0.3 to 0 eV": 0.13, "0 to 0.3 eV": 0.16, "0 to 1.5 eV": 0.48}, "shares_at_the_fermi_level_percent": {"Sc 3d": 56, "Sb 5p": 29, "Y 4d": 11, "the rest": 4}, "states_at_the_fermi_level_per_eV_per_atom_of_its_element": {"Y 4d": 0.18, "Sc 3d": 0.19, "Sb 5s": 0.001, "Sb 5p": 0.082}}, "ground_state": {"method": "r²SCAN+rVV10", "program": "our DFT code", "energy_above_hull_meV_per_atom": 9, "magnetic_order": "none"}, "notes_on_the_results": {"notes": ["Part of Y 4d lies far down, among the s bands, which pull its lower mark down to −8.2 eV, and can pull its centre too, which comes out at −2.81 eV, so neither is given as a value.", "Part of Sc 3d lies far down, among the s bands, which pull its lower mark down to −6.2 eV, so that isn't given as a value.", "Within 1.5 eV of the Fermi level the density of states, per eV and atom and averaged over about 0.1 eV, is highest (1.21) at the upper end of that range. Within 1.5 eV of the Fermi level it is lowest (0.12) at −0.30 eV."]}, "run_times": {"this_property": ["Our DFT code, r²SCAN+rVV10 single point with density of states (12 atoms, 180 k-points, 1,210-point k-mesh for the density of states): 62 s on 16 vCPUs (AMD EPYC)."]}}